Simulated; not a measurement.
{"formula": "C10H12ClN3O3S", "space_group": "Cc", "property": "Bader charges", "method": {"name": "r²SCAN+rVV10, with Bader's analysis of the density", "program": "our DFT code", "known_error": "In our tests on over 100 crystals, our DFT code's and VASP's mean charges of an element differed by 0.01 e in the median, and by about 0.3 e at most, in perchlorates, where our DFT code's match a calculation with all the electrons."}, "notes": ["Sites are numbered by element in the order of the structure's list, and are given only where an element's atoms differ by 0.05 e or more.", "A Bader charge is not an oxidation state: in a salt it's usually smaller, and in an alloy it also counts how the atoms share the space.", "Our own script averages the atoms' charges, and gives any maximum of the density on a bond between two like atoms of a non-metal or metalloid to those atoms.", "The remaining notes are on the crystal's structure and ground state.", "In a crystal of molecules, the gap in r²SCAN+rVV10 was typically 35 to 45% narrower than by G₀W₀ in our tests."], "values": {"mean_charges_e": {"C": 0.16, "H": 0.23, "O": -1.18, "N": -1.09, "S": 3.17, "Cl": -0.75}, "charges_of_unlike_sites_e": {"C1": 0.01, "C2": -0.01, "C3": 0.01, "C4": -0.2, "C5": 0.01, "C6": 0.47, "C7": 0.02, "C8": 1.03, "C9": 0.27, "C10": -0.01, "H1": 0.5, "H2": 0.12, "H3": 0.49, "H4": 0.5, "H5": 0.06, "H6": 0.11, "H7": 0.04, "H8": 0.53, "H9": 0.13, "H10": 0.11, "H11": 0.12, "H12": 0.09, "O1": -1.38, "O2": -0.78, "O3": -1.38, "N1": -1.2, "N2": -0.63, "N3": -1.45}, "mean_basin_volumes_Å3": {"C": 10.7, "H": 5.0, "O": 16.8, "N": 13.6, "S": 5.8, "Cl": 34.6}}, "structure": {"cell": {"a": 8.343, "b": 15.532, "c": 10.253, "beta": 112.9}, "sites": [["C", "4a", 0, 0.004, 0], ["C", "4a", 0.0149, 0.1409, 0.3436], ["C", "4a", 0.1366, 0.0539, 0.5567], ["C", "4a", 0.1424, 0.1258, 0.4774], ["C", "4a", 0.2958, 0.2053, 0.9272], ["C", "4a", 0.3288, 0.2151, 0.0784], ["C", "4a", 0.3698, 0.1583, 0.1879], ["C", "4a", 0.3827, 0.21, 0.3048], ["C", "4a", 0.3729, 0.4887, 0.8662], ["C", "4a", 0.3781, 0.4167, 0.7876], ["H", "4a", -0.0211, 0.3814, 0.9577], ["H", "4a", 0.02, 0.1979, 0.2845], ["H", "4a", 0.1524, 0.4668, 0.2039], ["H", "4a", 0.1508, 0.4533, 0.3668], ["H", "4a", 0.2118, 0.1499, 0.8832], ["H", "4a", 0.2372, 0.044, 0.6611], ["H", "4a", 0.2351, 0.2631, 0.8685], ["H", "4a", 0.2742, 0.3875, 0.3084], ["H", "4a", 0.2763, 0.4055, 0.6842], ["H", "4a", 0.4176, 0.1932, 0.9144], ["H", "4a", 0.3887, 0.0899, 0.1853], ["H", "4a", 0.4924, 0.4393, 0.559], ["O", "4a", 0.2557, 0.2848, 0.5176], ["O", "4a", 0.3189, 0.295, 0.1256], ["O", "4a", 0.432, 0.1696, 0.6809], ["N", "4a", 0.2294, 0.4512, 0.308], ["N", "4a", 0.3546, 0.292, 0.2703], ["N", "4a", 0.4327, 0.1815, 0.4433], ["S", "4a", 0.3196, 0.1979, 0.5418], ["Cl", "4a", 0.0143, 0.489, 0.4866]], "relaxed_in": "r²SCAN+rVV10", "starting_structure": "a measured one from the Crystallography Open Database"}, "ground_state": {"method": "r²SCAN+rVV10", "program": "our DFT code", "energy_above_hull_meV_per_atom": 281, "magnetic_order": "none"}, "notes_on_the_results": {"notes": ["The basins leave out 2% of the cell, where the density is under 0.001 electrons per bohr³.", "The remaining notes are on the crystal's structure and ground state.", "Its volume ends 7% smaller than in the measured structure from which it began. The calculation leaves out thermal and zero-point expansion."]}, "run_times": {"this_property": ["Our DFT code, r²SCAN+rVV10 single point with Bader charges (60 atoms, 80 k-points): 84 s on 16 vCPUs (Intel Xeon)."]}}